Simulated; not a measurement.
{"formula": "Tl3AgF6", "space_group": "C2/m", "property": "orbital make-up of the electronic states", "method": {"name": "r²SCAN, with Löwdin's projections of the states", "program": "our DFT code", "known_error": "In our tests on 61 crystals, our DFT code and VASP agreed within 0.05 eV on a centre and 1 point on a share nine times in ten, but another choice of orbitals often changes a share by 10 to 60% of itself, and typically moves a centre by 0.1 eV, or by 0.3 for an early metal's d and 0.7 for a metal's p."}, "notes": ["Our DFT code projects the states on free atoms' orbitals, made orthogonal by Löwdin's method, and our own script averages over energy, so counts and shares are approximate.", "A shell's centre is the mean energy of the middle 80% of its filled states, over all its element's atoms, and its marks are the means around their 10% and 90% points. Its count includes its share of the bonds, so a formally empty shell has one too.", "What a shell has below the lowest energy that is counted, as in the 2s bands of N, O and F, is left out, so its count can be short.", "Energies are from the valence-band top, and states are counted down to −12 eV, or −17 for Tl 6s. A shell may have gaps between its marks, so its centre is a mean and needn't be a level. Weight in a distant band can pull a mark far out, and the centre too.", "The shares of the highest filled and the lowest empty state are means over any states that are degenerate with them. Those within 0.3 eV can differ, since a flatter band nearby can outweigh that state.", "The rest of the states lies in shells that aren't named, such as most elements' outer s, or in no orbital, as between the atoms. Most metals' empty p shells aren't projected on, so their neighbours' counts and shares take in part of that weight.", "These states are calculated without spin–orbit coupling, which would split Tl 6p.", "The remaining notes are on the crystal's structure and ground state.", "r²SCAN puts Cu's and Ag's filled d levels too high, so such a compound's gap is typically 1 to 2 eV too narrow, and can close."], "structure": {"cell": {"a": 10.946, "b": 6.151, "c": 6.553, "beta": 126.13}, "sites": [["Tl", "2a", 0, 0, 0], ["Tl", "4i", 0.2459, 0, 0.757], ["Ag", "2d", 0, 0.5, 0.5], ["F", "4i", 0.237, 0, 0.3212], ["F", "8j", 0.0543, 0.2476, 0.8252]], "relaxed_in": "r²SCAN", "starting_structure": "a calculated one from the Alexandria database"}, "values": {"filled_shells": {"Tl 6s": {"electrons_per_atom": 1.5, "centre_eV": -3.52, "lower_mark_eV": -6.4, "upper_mark_eV": -1.4}, "Tl 6p": {"electrons_per_atom": 0.5, "centre_eV": -4.25, "lower_mark_eV": -5.2, "upper_mark_eV": -2.4}, "Ag 4d": {"electrons_per_atom": 9.9, "centre_eV": -0.96, "lower_mark_eV": -2.9, "upper_mark_eV": -0.2}, "F 2p": {"electrons_per_atom": 5.6, "centre_eV": -3.73, "lower_mark_eV": -5.4, "upper_mark_eV": -2.4}}, "shares_within_0.3_eV_of_the_valence_band_top_percent": {"Ag 4d": 76, "F 2p": 21, "Tl 6p": 1, "Tl 6s": 1, "the rest": 2}, "shares_within_0.3_eV_of_the_conduction_band_bottom_percent": {"Tl 6s": 43, "F 2p": 29, "Tl 6p": 16, "Ag 4d": 3, "the rest": 9}, "shares_of_the_highest_filled_state_percent": {"Ag 4d": 72, "F 2p": 26, "the rest": 2}, "shares_of_the_lowest_empty_state_percent": {"Tl 6s": 59, "F 2p": 22, "the rest": 19}}, "ground_state": {"method": "r²SCAN", "program": "our DFT code", "energy_above_hull_meV_per_atom": 0, "magnetic_order": "none"}, "notes_on_the_results": {"notes": ["The remaining notes are on the crystal's structure and ground state.", "The crystal's relaxation began in space group P2_1/c with 20 atoms in the primitive cell, and ended within 0.03 Å of the higher symmetry of space group C2/m."]}, "run_times": {"this_property": ["Our DFT code, r²SCAN single point with density of states (10 atoms, 5×5×5 k-mesh, 11×11×11 k-mesh for the density of states): 33 s on 16 vCPUs (Intel Xeon)."]}}